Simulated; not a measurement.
{"formula": "Cs2MnPu2Se6", "space_group": "C2/m", "property": "magnetic ground state among collinear orders", "method": {"name": "r²SCAN+rVV10", "program": "dft", "known_error": "On compounds of Ce, Yb and the actinides in our tests, it told rightly whether a magnet has a net moment or is an antiferromagnet in 29 of 41, and gave moments to 30 of 43 that have no magnetic order."}, "notes": ["The moments are spins alone, and a site's is that within a sphere whose radius is about 0.4 of its atom's shortest bond.", "A label such as Se1 counts that element's sites, in the structure's order.", "A partly filled 5f shell has several states in r²SCAN, and a calculation can end in one that is up to 0.1 eV per atom above the lowest, with another gap and another ranking of the magnetic orders.", "The moments on plutonium are the spins alone, without the orbital moment, which opposes the spin and is usually as large or larger. The real moments on plutonium, and their order, may be quite different, or they may vanish. With five 5f electrons plutonium's real moment is about 1 μB at most, and with six it is zero, so a larger spin here doesn't mean a larger real moment.", "r²SCAN puts the filled 5f levels of plutonium too high and the empty ones too low, so the real gap may be much wider than r²SCAN's."], "caution": "Some of these results are doubtful; see the notes after them.", "structure": {"cell": {"a": 7.076, "b": 12.171, "c": 8.784, "beta": 105.65}, "sites": [["Cs", "4g", 0, 0.1674, 0], ["Mn", "2c", 0, 0, 0.5], ["Pu", "4h", 0, 0.3328, 0.5], ["Se", "4i", 0.2609, 0, 0.3224], ["Se", "8j", 0.2229, 0.1607, 0.6801]], "relaxed_in": "r²SCAN+rVV10", "starting_structure": "a calculated one from the Alexandria database"}, "values": {"magnetic_order": "ferromagnetic", "kind_of_order_is_decided_in_this_method": false, "net_moment_μB_per_formula_unit": 13.0, "magnetisation_T": 0.42, "site_moments_μB": {"Mn": 4.3, "Pu": 4.34, "Se1": -0.11, "Se2": -0.1}, "list_of_orders": [{"order": "spins opposed in none of the Mn–Pu pairs at 4.03 Å, none of the Pu–Pu pairs at 4.05 Å and half of the Mn–Mn pairs at 8.77 Å", "energy_meV_per_magnetic_atom": 0.0}, {"order": "parallel spins", "energy_meV_per_magnetic_atom": 0}, {"order": "spins opposed in none of the Mn–Pu pairs at 4.03 Å, none of the Pu–Pu pairs at 4.05 Å and all of the Mn–Mn pairs at 8.77 Å", "energy_meV_per_magnetic_atom": 0.4}, {"order": "spins opposed in all of the Mn–Pu pairs at 4.03 Å, none of the Pu–Pu pairs at 4.05 Å and all of the Mn–Mn pairs at 8.77 Å", "energy_meV_per_magnetic_atom": 32}, {"order": "Mn opposed to Pu (spins opposed in all of the Mn–Pu pairs at 4.03 Å, none of the Pu–Pu pairs at 4.05 Å and none of the Mn–Mn pairs at 8.77 Å)", "energy_meV_per_magnetic_atom": 59}]}, "ground_state": {"method": "r²SCAN+rVV10", "program": "dft", "energy_above_hull_meV_per_atom": 69}, "notes_on_the_results": {"notes": ["By their coarse meshes of k-points, the list's energies can be several meV off.", "The magnetic order is undecided, since the lowest states are too close to rank with confidence. One of them has opposed spins and no net moment, and the values are for another.", "This is the lowest state found from 14 collinear starts. The list's distances and energies, per Mn or Pu atom, are from rougher runs with fewer k-points, on the structure to which parallel spins first relaxed. With the two compared states relaxed and with the full k-points, the best other state lies 0.3 meV per Mn or Pu atom higher. The best other state turns over less often than the simplest orders do, as with two layers up and two down, or unevenly, as with one spin in four. Against parallel spins, the lowest of the simplest lies at +9.8 meV per Mn or Pu atom with the full k-points. The list leaves out further states, from +32 up.", "Parallel spins gain 9.3 meV per Mn or Pu atom by a distortion that changes the crystal's symmetry, to which an opposed order led, and the comparison allows for that. Much of that gain may come from another filling of the f orbitals, and not from the atoms' moves.", "A distortion to a lower symmetry shifts atoms by up to 0.02 Å, which is averaged out in the structure that is given. Before that averaging, Pu has 6 Se (2 at 2.82, 2 at 2.83 and 2 at 2.85 Å).", "A further run with spin–orbit coupling isn't counted, since we couldn't show that it has the same state of the electrons.", "The bands are those of the cell of 44 atoms that gives the energy. It is made of copies or near copies of a smaller one, of 11 atoms, but a fresh run in that ended 3.2 meV per atom higher, with a gap of 0.13 eV on its own k-mesh. Such a difference can come from another state of the electrons, from a slight distortion that is lost, or from the k-mesh.", "A further start on the same structure and k-points, with the DFT code's light search for a lower state, ended at the same energy. That search tries few states, and is no full test of this one's stability, so there may be a lower one, with other bands."]}}